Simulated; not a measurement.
{"formula": "C24H30Dy2O18P6", "space_group": "P-1", "property": "orbital make-up of the electronic states", "method": {"name": "r²SCAN+rVV10, with Löwdin's projections of the states", "program": "our DFT code", "known_error": "In our tests on 61 crystals, our DFT code and VASP agreed within 0.05 eV on a centre and 1 point on a share nine times in ten, but another choice of orbitals often changes a share by 10 to 60% of itself, and typically moves a centre by 0.1 eV, or by 0.3 for an early metal's d and 0.7 for a metal's p."}, "notes": ["Our DFT code projects the states on free atoms' orbitals, made orthogonal by Löwdin's method, and our own script averages over energy, so counts and shares are approximate.", "A shell's centre is the mean energy of the middle 80% of its filled states, over all its element's atoms, and its marks are the means around their 10% and 90% points. Its count includes its share of the bonds, so a formally empty shell has one too.", "What a shell has below the lowest energy that is counted, as in the 2s bands of N, O and F, is left out, so its count can be short.", "Energies are from the valence-band top, and states are counted down to −12 eV. A shell may have gaps between its marks, so its centre is a mean and needn't be a level. Weight in a distant band can pull a mark far out, and the centre too.", "The shares of the highest filled and the lowest empty state are means over any states that are degenerate with them. Those within 0.3 eV can differ, since a flatter band nearby can outweigh that state.", "The rest of the states lies in shells that aren't named, such as most elements' outer s, or in no orbital, as between the atoms. Most metals' empty p shells aren't projected on, so their neighbours' counts and shares take in part of that weight.", "The d shell of Dy is wide enough to take in part of the neighbours' states, so its weight in the filled states can be too high.", "The remaining notes are on the crystal's structure and ground state.", "Dy is calculated as trivalent, with its 4f electrons held in the core, so their moment and levels are left out. Its PAW file is pslibrary's, regenerated with an added f projector that was set by agreement with VASP.", "The gap in r²SCAN+rVV10 is usually too narrow, but the 4f levels that are left out, above all Pr's and Tb's, can really lie inside a wide gap, and make the real one narrower still."], "values": {"filled_shells": {"Dy 5d": {"electrons_per_atom": 1.1, "centre_eV": -4.36, "lower_mark_eV": -7.5, "upper_mark_eV": -2.2}, "H 1s": {"electrons_per_atom": 0.6, "centre_eV": -5.74, "lower_mark_eV": -9.9, "upper_mark_eV": -2.7}, "C 2p": {"electrons_per_atom": 3.0, "centre_eV": -4.47, "lower_mark_eV": -8.8, "upper_mark_eV": -0.8}, "P 3p": {"electrons_per_atom": 1.3, "centre_eV": -6.02, "lower_mark_eV": -9.0, "upper_mark_eV": -3.5}, "O 2p": {"electrons_per_atom": 5.0, "centre_eV": -3.81, "lower_mark_eV": -7.8, "upper_mark_eV": -1.8}}, "shares_within_0.3_eV_of_the_valence_band_top_percent": {"C 2p": 86, "O 2p": 6, "H 1s": 3, "P 3p": 2, "the rest": 3}, "shares_within_0.3_eV_of_the_conduction_band_bottom_percent": {"C 2p": 85, "H 1s": 4, "P 3p": 1, "O 2p": 1, "the rest": 9}, "shares_of_the_highest_filled_state_percent": {"C 2p": 86, "O 2p": 6, "H 1s": 3, "P 3p": 2, "the rest": 3}, "shares_of_the_lowest_empty_state_percent": {"C 2p": 82, "H 1s": 5, "P 3p": 1, "O 2p": 1, "the rest": 10}}, "structure": {"cell": {"a": 8.9, "b": 9.294, "c": 12.024, "alpha": 67.93, "beta": 70.09, "gamma": 64.89}, "sites": [["Dy", "2i", 0.1592, 0.2007, 0.0062], ["H", "2i", 0.0378, 0.7486, 0.497], ["H", "2i", 0.102, 0.9365, 0.7804], ["H", "2i", 0.0897, 0.8651, 0.6076], ["H", "2i", 0.1259, 0.3953, 0.3154], ["H", "2i", 0.1711, 0.5396, 0.6961], ["H", "2i", 0.1829, 0.0802, 0.4356], ["H", "2i", 0.2461, 0.7401, 0.3064], ["H", "2i", 0.2934, 0.5915, 0.2297], ["H", "2i", 0.3038, 0.2514, 0.6019], ["H", "2i", 0.3304, 0.8381, 0.9968], ["H", "2i", 0.3846, 0.428, 0.7056], ["H", "2i", 0.3691, 0.9558, 0.703], ["H", "2i", 0.4161, 0.6582, 0.8947], ["H", "2i", 0.3975, 0.4695, 0.4346], ["H", "2i", 0.4202, 0.1844, 0.3163], ["C", "2i", 0.0202, 0.6394, 0.4987], ["C", "2i", 0.0713, 0.4416, 0.3962], ["C", "2i", 0.0931, 0.5829, 0.3936], ["C", "2i", 0.1902, 0.6749, 0.2813], ["C", "2i", 0.2224, 0.8375, 0.5603], ["C", "2i", 0.2858, 0.5494, 0.7029], ["C", "2i", 0.2744, 0.9591, 0.4643], ["C", "2i", 0.3397, 0.6812, 0.598], ["C", "2i", 0.4448, 0.9294, 0.405], ["C", "2i", 0.4373, 0.2263, 0.5572], ["C", "2i", 0.51, 0.6514, 0.5378], ["C", "2i", 0.5004, 0.9377, 0.6977], ["P", "2i", 0.057, 0.8285, 0.1772], ["P", "2i", 0.2411, 0.5821, 0.8505], ["P", "2i", 0.4876, 0.0654, 0.1552], ["O", "2i", 0.0149, 0.2565, 0.8662], ["O", "2i", 0.0888, 0.0557, 0.744], ["O", "2i", 0.1012, 0.7488, 0.8579], ["O", "2i", 0.1578, 0.9318, 0.0739], ["O", "2i", 0.1912, 0.4409, 0.9481], ["O", "2i", 0.3036, 0.1156, 0.1525], ["O", "2i", 0.3956, 0.0945, 0.8776], ["O", "2i", 0.4149, 0.5795, 0.8578], ["O", "2i", 0.4399, 0.7915, 0.9399]], "relaxed_in": "r²SCAN+rVV10", "starting_structure": "a measured one from the Crystallography Open Database"}, "ground_state": {"method": "r²SCAN+rVV10", "program": "our DFT code", "energy_above_hull_meV_per_atom": 86, "magnetic_order_without_4f_moments": "none"}, "run_times": {"this_property": ["Our DFT code, r²SCAN+rVV10 single point with density of states (80 atoms, 36 k-points, 245-point k-mesh for the density of states): 4.8 min on 16 vCPUs (AMD EPYC)."]}}